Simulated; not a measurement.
{"formula": "TlAc(SeO4)2", "space_group": "C2/m", "property": "spin–orbit splittings at the band edges", "method": {"name": "r²SCAN with spin–orbit coupling", "program": "dft", "known_error": "In our tests on 11 semiconductors with no atom heavier than tellurium, r²SCAN's split-off energies were typically 5% under the measured ones (in Carrier and Wei, arXiv:cond-mat/0403409), while its gaps are usually too narrow, and its spin splittings have had only one test against measurement (Sakano et al., arXiv:1205.3005)."}, "notes": ["The bands, and so the gap, were made self-consistent with spin–orbit coupling, with no atom moved.", "The crystal has an inversion, which with time reversal keeps every level twofold, so no band's spins are split.", "Coordinates of k are in the reciprocal axes of the conventional cell.", "The remaining notes are on the crystal's structure and ground state.", "The gap in r²SCAN is typically 20 to 30% too narrow, by our tests."], "caution": "The crystal's structure or ground state is in some doubt; see the notes after the results.", "structure": {"cell": {"a": 8.369, "b": 5.805, "c": 9.059, "beta": 93.14}, "sites": [["Tl", "2a", 0, 0, 0], ["Ac", "2c", 0, 0, 0.5], ["Se", "4i", 0.4088, 0, 0.7333], ["O", "4i", 0.296, 0, 0.5748], ["O", "4i", 0.314, 0, 0.8837], ["O", "8j", -0.0206, 0.2664, 0.2775]], "relaxed_in": "r²SCAN", "starting_structure": "a calculated one from the Alexandria database"}, "values": {"r²SCAN_gap_without_the_coupling_eV": 4.49, "r²SCAN_gap_with_the_coupling_eV": 4.44, "valence_top_at": "zone-boundary point k = (0.5, 0.5, −0.5)", "conduction_bottom_at": "zone-boundary point k = (0, 0, 0.5)", "valence_spin_splitting_meV": 0, "valence_spin_splitting_coefficient_α_eV_Å": 0, "conduction_spin_splitting_meV": 0, "conduction_spin_splitting_coefficient_α_eV_Å": 0}, "ground_state": {"method": "r²SCAN", "program": "dft", "energy_above_hull_meV_per_atom": 35, "magnetic_order": "none"}, "notes_on_the_results": {"notes": ["Without the coupling, neither edge is a threefold level that lies clear of the other bands, so no split-off energy is given.", "The remaining notes are on the crystal's structure and ground state.", "The crystal's relaxation moved far from the starting structure."]}, "run_times": {"this_property": ["r²SCAN+SOC single point with band energies (12 atoms, 48 k-points, with a search for the band edges over many further k-points): 2.6 min on 16 vCPUs (AMD EPYC)."]}}